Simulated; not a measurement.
{"formula": "LaScNi2Ga2", "space_group": "P-3m1", "property": "orbital make-up of the electronic states", "method": {"name": "r²SCAN, with Löwdin's projections of the states", "program": "our DFT code", "known_error": "In our tests on 61 crystals, our DFT code and VASP agreed within 0.05 eV on a centre and 1 point on a share nine times in ten, but another choice of orbitals often changes a share by 10 to 60% of itself, and typically moves a centre by 0.1 eV, or by 0.3 for an early metal's d and 0.7 for a metal's p."}, "notes": ["Our DFT code projects the states on free atoms' orbitals, made orthogonal by Löwdin's method, and our own script averages over energy, so counts and shares are approximate.", "A shell's centre is the mean energy of the middle 80% of its filled states, over all its element's atoms, and its marks are the means around their 10% and 90% points. Its count includes its share of the bonds, so a formally empty shell has one too.", "Energies are from the Fermi level, and states are counted down to −12 eV, or −17 for La 5d, Sc 3d, Ga 4s and Ga 4p. A shell may have gaps between its marks, so its centre is a mean and needn't be a level. Weight in a distant band can pull a mark far out, and the centre too.", "Densities of states are of both spins, and are converged to about 5%, except beside narrow peaks and in dips. Those at the Fermi level are averaged over about 0.1 eV, so beside a steep edge they take in its tail.", "The rest of the states lies in shells that aren't named, such as most elements' outer s, or in no orbital, as between the atoms. Most metals' empty p shells aren't projected on, so their neighbours' counts and shares take in part of that weight.", "The d shells of La and Sc are wide enough to take in part of the neighbours' states, so their weight in the filled states and at the Fermi level can be too high.", "The f shell of La is empty in the free atom, so its count is mixed in from other states, and its weight in the filled states and at the Fermi level depends much on the projection."], "structure": {"cell": {"a": 4.274, "c": 6.969}, "sites": [["La", "1a", 0, 0, 0], ["Sc", "1b", 0, 0, 0.5], ["Ni", "2d", "1/3", "2/3", 0.3138], ["Ga", "2d", "1/3", "2/3", 0.6953]], "relaxed_in": "r²SCAN", "starting_structure": "a calculated one from the Alexandria database"}, "values": {"filled_shells": {"La 5d": {"electrons_per_atom": 2.1, "centre_eV": -2.05, "lower_mark_eV": -5.8, "upper_mark_eV": -0.3}, "La 4f": {"electrons_per_atom": 0.2, "centre_eV": -1.22, "lower_mark_eV": -3.5, "upper_mark_eV": -0.2}, "Sc 3d": {"electrons_per_atom": 1.9, "centre_eV": -2.13, "lower_mark_eV": -5.8, "upper_mark_eV": -0.3}, "Ni 3d": {"electrons_per_atom": 8.8, "centre_eV": -1.81, "lower_mark_eV": -2.7, "upper_mark_eV": -1.1}, "Ga 4s": {"electrons_per_atom": 1.3, "centre_eV": -6.54, "lower_mark_eV": -8.1, "upper_mark_eV": -3.0}, "Ga 4p": {"electrons_per_atom": 2.5, "centre_eV": -2.26, "lower_mark_eV": -4.8, "upper_mark_eV": -0.3}}, "states_at_the_fermi_level_per_eV_per_atom": 0.83, "mean_states_per_eV_per_atom_in_ranges_from_the_fermi_level": {"−1.5 to 0 eV": 0.97, "−0.3 to 0 eV": 0.74, "0 to 0.3 eV": 0.87, "0 to 1.5 eV": 0.63}, "shares_at_the_fermi_level_percent": {"Ga 4p": 38, "Ni 3d": 23, "La 5d": 16, "Sc 3d": 14, "La 4f": 2, "Ga 4s": 1, "the rest": 6}, "states_at_the_fermi_level_per_eV_per_atom_of_its_element": {"La 5d": 0.79, "La 4f": 0.11, "Sc 3d": 0.69, "Ni 3d": 0.57, "Ga 4s": 0.021, "Ga 4p": 0.94}}, "ground_state": {"method": "r²SCAN", "program": "our DFT code", "energy_above_hull_meV_per_atom": 32, "magnetic_order": "none"}, "notes_on_the_results": {"notes": ["Within 1.5 eV of the Fermi level the density of states, per eV and atom and averaged over about 0.1 eV, is highest (3.03) at the lower end of that range. Within 1.5 eV of the Fermi level it is lowest (0.42) at the upper end of that range."]}, "run_times": {"this_property": ["Our DFT code, r²SCAN single point with density of states (6 atoms, 500 k-points, 3,240-point k-mesh for the density of states): 13 s on 16 vCPUs (AMD EPYC)."]}}